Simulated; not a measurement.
{"formula": "Ba5Ga2Sn", "space_group": "I4/mcm", "property": "plasma frequency and Fermi velocity", "method": {"name": "r²SCAN", "program": "The DFT code and BoltzTraP2 26.3.1", "known_error": "In our tests on 28 metals, its plasma frequencies missed the measured ones by 13% in the median and were mostly too high, most of all in the magnets Fe and FeSn, at 1.7 and 2.6 times the measured."}, "notes": ["BoltzTraP2 interpolated the bands from 288 irreducible k-points. The sums over the Fermi surface are at 300 K, without spin–orbit coupling. The plasma frequency is Drude's, unscreened. All electrons are taken to have one mean free path λ, which isn't calculated. Correlations that make electrons heavier are left out.", "These are the figures of the magnetic order that is given, and can change much with that order."], "caution": "The crystal's structure or ground state is in some doubt; see the notes after the results.", "structure": {"cell": {"a": 8.821, "c": 17.025}, "sites": [["Ba", "4c", 0, 0, 0], ["Ba", "16l", 0.1828, 0.6828, 0.1425], ["Ga", "8h", 0.3999, 0.8999, 0], ["Sn", "4a", 0, 0, 0.25]], "relaxed_in": "r²SCAN", "starting_structure": "a calculated one from the Alexandria database"}, "values": {"plasma_frequency_eV": 1.68, "rms_fermi_velocity_1e5_m_per_s": 3.0, "resistivity_times_mean_free_path_1e-16_ohm_m2": 57.2, "lowest_plasma_frequency_eV": 0.94, "highest_plasma_frequency_eV": 1.94, "resistivity_times_mean_free_path_along_best_axis_1e-16_ohm_m2": 42.8, "resistivity_times_mean_free_path_along_worst_axis_1e-16_ohm_m2": 176, "spin_polarisation_of_current_percent": 39}, "ground_state": {"method": "r²SCAN", "program": "dft", "energy_above_hull_meV_per_atom": 10, "magnetic_order": "ferromagnetic", "kind_of_order_is_decided_in_this_method": false}, "notes_on_the_results": {"notes": ["The plasma frequency is 1.94 eV in the ab plane and 0.94 along c, with a root mean square of 1.68.", "The resistivity times λ is 42.8 × 10⁻¹⁶ Ω m² in the ab plane and 176 along c, with a harmonic mean of 57.2.", "The mean plasma frequency is 1.40 eV for the majority spin and 0.93 eV for the minority spin, which add in squares. In these sums the two spins have 0.40 and 0.09 states per eV and atom, with root-mean-square velocities of 2.77 and 3.86 × 10⁵ m/s. With one relaxation time, the current's spin polarisation is 39%, in favour of the majority spin.", "The remaining notes are on the crystal's structure and ground state.", "The magnetic order is undecided, since the lowest states are too close to rank with confidence. DFT often gives a metal weak moments that the real one lacks, so this one's may not be real."]}, "run_times": {"this_property": ["r²SCAN single point with band energies, 7 runs (16 atoms, 147 k-points, spin-polarised): from 35 s (bands at 20 k-points) to 2.5 min (bands at 320 k-points) on 16 vCPUs (AMD EPYC), summing to 11 min.", "BoltzTraP2, band interpolation and Boltzmann transport, 4 runs (16 atoms): from 3 s (18 bands, 46 irreducible k-points) to 4 s (18 bands, 288 irreducible k-points) on 4 vCPUs (AMD EPYC), summing to 15 s.", "Together these used 2.9 vCPU-hours."]}}